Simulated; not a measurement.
{"property": "capture of carriers at a defect's level", "host": "monoclinic HfO₂", "formula": "HfO2", "space_group": "P2_1/c", "defect": "In on a site of Hf next to an interstitial Li", "symbol": "In_Hf–Li_i", "level": "(+1/0)", "series": ["Capture at the levels of In_Hf–Li_i in monoclinic HfO₂", "Capture at the (+1/0) level of In_Hf in monoclinic HfO₂, alone and with a neighbouring defect", "Capture at the (+1/0) level of Li_i in monoclinic HfO₂, alone and with a neighbouring defect"], "method": "Every value is calculated by DFT, and not measured, in our plane-wave PAW DFT code. Each is under its method's name: the screened hybrid HSE06; DD-r²SCAN, which is r²SCAN with a share of 1/ε∞ = 0.22 of unscreened exact exchange; the middle-range hybrid HISS; or plain r²SCAN, whose gap is too narrow. The cell has 144 sites, on r²SCAN's lattice, with one mean-value k-point and smooth cutoffs centred on 510 eV (HSE06 and HISS) and 540 eV (DD-r²SCAN and r²SCAN). Each charge's start came from a search of many sites, shapes and spins in r²SCAN and HSE06, on an earlier build. HSE06 relaxed those starts. To find two states that a downhill path joins, one charge's structure is then given the other charge and relaxed. Each method relaxed both states at those spins, and followed each along the line through the minima, with closed shells kept unpolarised. Lower electronic states were searched for at both minima's structures, and not at the other points. The points take a looser SCF tolerance than the default, which moved a test's energy by under 0.2 meV. Where the carrier leaves its orbital on the defect, the difference of the two curves is extended as a straight line. Levels have Kumagai and Oba's correction (Phys. Rev. B 89, 195205), and count from that method's own band edges. The ions beyond the cell are added, as a second vibration that a point charge displaces, to the relaxation energies, Huang–Rhys factors, light, barriers and cross-sections. Cross-sections follow Alkauskas, Yan and Van de Walle (Phys. Rev. B 90, 075202), on each method's anharmonic curves. All take HSE06's electron–phonon coupling with the bands within 26 meV of the edge, uncorrected for the cell's charge, and a point charge's Sommerfeld factor at HSE06's harmonic mean mass. That analysis is by our own code. There is no spin–orbit coupling, dispersion term, vibrational entropy or narrowing of the gap by vibrations.", "lab_check": {"result": "This kind missed most of the marks that were set before it was compared with measurements. Only its levels passed. The figures are HSE06's, mostly for Si, Ge and GaN, and no gate oxide or silicon nitride was checked.", "levels": "Passed in HSE06 and DD-r²SCAN, and missed in the other two. 55 of 57 were found, and missed by 0.13 eV on average (10% of the gap), and by up to 0.67. DD-r²SCAN's missed by 0.13, HISS's by 0.18 and r²SCAN's by 0.28. Differences within a host missed by 0.14 eV, which is 90% of their mean size, though those over 0.2 eV had the right sign in 93% of pairs. The only three in oxides (Ga₂O₃ and ZnO) were all about 0.4 eV too shallow (34 to 71% of their depth). HSE06's gaps of GaN and AlN are 8% too narrow, and the other hybrids' 5 to 16% too wide. Oxides' gaps may be further off.", "relaxation_energies": "Missed. 20 were too large by 0.17 eV on average (53% of the measured mean), as an offset and not a factor, and the other hybrids' were larger still. In GaN about 0.07 eV of that comes from how the measured ones are defined. Changes within a host were good to 28%, and those over 0.1 eV had the right sign in 96% of pairs. Ten phonon energies were 37% too low, largely as they leave out the ions beyond the cell.", "light": "Missed. All 16 energies were too low, by 0.45 eV on average (17%; DD-r²SCAN's missed by 12% and HISS's by 11%) and by up to 1.3 in ZnO, though changes over 0.2 eV within a host all had the right sign. Ten widths in GaN were within 11% on average, but their order was unreliable.", "cross_sections": "Missed badly. 30 of 44 got a value. The 16 that release under three times their relaxation energy were off by a median factor of 10, and by up to 10⁵. The other 14 were off by a median factor of about 6,000, and by up to 10¹⁰ or more, nearly all too low, as were all 7 at attractive centres.", "barriers": "Missed. The cross-sections' own had a value for only 11, which missed by 0.02 eV on average, or as much as their size. Of the 16 classical barriers on the curves, 8 were under 0.1 eV, and the rest were 0.12 to 2.3 eV. So a high barrier or a small cross-section here doesn't show that the real capture is slow."}, "known_error": "A random sample, of 69 levels of 25 defects, was repeated in HSE06 in a cell about twice as large, at one k-point. In gaps over 2 eV the levels moved by 0.3% of the gap on average, the relaxation energies by 1.5% of their mean and the barriers by 5% of theirs. In narrower gaps those were 1.3%, 7% and 27%, the last mostly in a few cases. Cross-sections typically moved under twofold, but at worst by over 10⁵ (in Ge). By the later, fuller set of those repeats, about one in nine distances between the minima, and one in seven Huang–Rhys factors, moved by 10% or more. Searching 26 crossings in all coordinates changed their barriers by about 20% of their mean, and lowered 5 by over 0.1 eV. In a small cell, VASP's HSE06 repeated 172 sums of the two relaxation energies to 0.3% of their mean in the wider gaps, and to 0.5% in the narrower. In one more it ended in another electronic state, and was 55% higher. A barrier that rests on an extended curve is rough. Searching 61 defects again, with three times the random moves, found a lower state at 7 of their 183 stable charges (4%).", "definitions": "Q is the mass-weighted distance along the straight line from the higher charge's minimum (x = 0) to the lower's (x = 1). A charge's relaxation energy is its energy at the other's structure above its own minimum. Its phonon energy is from the cell's curvature along Q about that minimum, and its Huang–Rhys factor counts the phonons in its relaxation. A barrier on the curves is the least classical energy at which the two states meet, with the carrier at its band's edge. Tunnelling or a crossing off the line can make a real activation energy far lower, and a repulsive centre's field adds to it. Marcus's is (released − λ)²/4λ, for the mean relaxation energy λ, where the two are within twofold. A capture is inverted if it releases more than the final charge's relaxation energy. Light's energies are vertical ones, between the level and that band's edge. They're given where they lie in the gap and both charges keep the carrier on the defect, and don't show that it glows. A width is at half height, for a Gaussian. It takes one vibration along the line for all those in the cell, and so is narrower than they would give wherever soft and stiff ones both take part. A cross-section is for direct capture by many phonons alone, into one final structure, and is the coefficient over √(3kT/m), with the density-of-states mass. It leaves out capture through excited or hydrogen-like states, other vibrations, Auger capture and light, so a real one can be far larger. The carrier is taken to be in its band, though many oxides trap holes by themselves. A host's atom between the sites, with an empty site beside it, has sometimes just swung aside by about 1 Å, with its bonds whole. A small v is a vacancy.", "notes_with_values_in_HSE06_unless_they_name_another_method": ["In this host HSE06 traps a hole with no defect, about 0.11 eV from its band's edge. So a defect binds one only by as much as its level is deeper than that.", "Some of these results are doubtful; see the notes after them."], "band_gap_eV": {"HSE06": 5.72, "DD-r²SCAN": 6.58, "HISS": 6.58, "r²SCAN": 4.59}, "level_above_valence_band_eV": {"HSE06": 0.33, "DD-r²SCAN": 0.74, "HISS": 0.74}, "distance_between_the_minima_u½Å": {"HSE06": 3.03, "DD-r²SCAN": 3.32, "HISS": 3.51}, "longest_move_of_an_atom_Å": {"HSE06": 0.27, "DD-r²SCAN": 0.14, "HISS": 0.15}, "part_of_each_relaxation_energy_from_ions_beyond_the_cell_eV": 0.28, "states": [{"charge": 1, "net_spin_μB": 1, "structure_in_HSE06": "One Li lies between the sites, with 5 O at 1.83 to 2.13 Å, 1 In at 2.36 Å and 1 Hf at 2.62 Å. One In lies on a 7-fold site of Hf, with 7 O at 2.11 to 2.46 Å and 1 Li at 2.36 Å. Those two atoms are 2.36 Å apart.", "relaxation_is_a_rough_one_from_an_extended_curve_in": "HSE06, DD-r²SCAN and HISS", "relaxation_energy_eV": {"HSE06": 1.0, "DD-r²SCAN": 1.13, "HISS": 1.23}, "phonon_energy_meV": {"HSE06": 27, "DD-r²SCAN": 26, "HISS": 27}, "Huang_Rhys_factor": {"HSE06": 30.0, "DD-r²SCAN": 36.0, "HISS": 39.0}}, {"charge": 0, "net_spin_μB": 0, "structure_in_HSE06": "One Li lies between the sites, with 5 O at 1.84 to 2.12 Å, 1 In at 2.36 Å and 1 Hf at 2.62 Å. One In lies on a 7-fold site of Hf, with 7 O at 2.13 to 2.45 Å and 1 Li at 2.36 Å. Those two atoms are 2.36 Å apart.", "relaxation_energy_eV": {"HSE06": 1.37, "DD-r²SCAN": 1.35, "HISS": 1.45}, "phonon_energy_meV": {"HSE06": 31, "DD-r²SCAN": 29, "HISS": 29}, "Huang_Rhys_factor": {"HSE06": 39.0, "DD-r²SCAN": 40.0, "HISS": 44.0}}], "electron_capture": {"reaction": "In_Hf–Li_i(+1) + e⁻ → In_Hf–Li_i(0)", "centre": "attractive", "energy_released_eV": {"HSE06": 5.39, "DD-r²SCAN": 5.84, "HISS": 5.83}, "barrier_on_the_curves_eV": {"DD-r²SCAN": "over 2.5", "HISS": "over 2.5"}, "Marcus's_barrier_eV": {"HSE06": "over 2.5", "DD-r²SCAN": "over 2.5", "HISS": "over 2.5"}, "emitted_light_eV": {"HSE06": 4.02, "DD-r²SCAN": 4.5, "HISS": 4.38}, "its_width_at_0_K_eV": {"HSE06": 0.61, "DD-r²SCAN": 0.56, "HISS": 0.56}, "doubts_on_the_cross_section": "In HSE06 the capture releases over three times its relaxation energy, where one vibration gives far too little, and other routes usually take over. An attractive centre often captures much faster through its hydrogen-like states.", "direct_multiphonon_cross_section_at_300_K_cm²": {"HSE06": "under 1e-24", "DD-r²SCAN": "under 1e-24", "HISS": "under 1e-24"}, "in_HSE06": {"coupling_eV_per_u½Å": 0.019, "coupling_taken_at": "In_Hf–Li_i(+1)", "Sommerfeld_factor_at_300_K": 10.0}}, "hole_capture": {"reaction": "In_Hf–Li_i(0) + h⁺ → In_Hf–Li_i(+1)", "centre": "neutral", "energy_released_eV": {"HSE06": 0.33, "DD-r²SCAN": 0.74, "HISS": 0.74}, "barrier_rests_on_an_extended_curve_in": "HSE06, DD-r²SCAN and HISS", "barrier_on_the_curves_eV": {"DD-r²SCAN": 0.04, "HISS": 0.06}, "Marcus's_barrier_eV": {"HSE06": 0.16, "DD-r²SCAN": 0.05, "HISS": 0.07}, "absorbed_light_that_frees_the_carrier_eV": {"HSE06": 1.7, "DD-r²SCAN": 2.08, "HISS": 2.19}, "doubts_on_the_cross_section": "A value over 1.4e-14 cm² passes what s-wave scattering allows at 300 K, so it only shows that the capture is very fast.", "direct_multiphonon_cross_section_at_300_K_cm²": {"HSE06": 1.6e-15, "DD-r²SCAN": 4.8e-14, "HISS": 2.6e-14}, "its_range_among_the_hybrids_in_decades": 1.5, "in_HSE06": {"coupling_eV_per_u½Å": 0.069, "coupling_taken_at": "In_Hf–Li_i(+1)", "Sommerfeld_factor_at_300_K": 1.0, "coefficient_at_300_K_cm³_per_s": 1.1e-08, "cross_section_cm²": {"150 K": 3.5e-16, "450 K": 3.5e-15}, "its_activation_energy_near_300_K_eV": 0.06}}, "agreement_between_methods": {"the_level_lies": {"in the gap's lower half": "HSE06, DD-r²SCAN and HISS"}, "the_lower_barrier_on_the_curves_is": {"the hole's": "HSE06, DD-r²SCAN and HISS"}, "the_electron's_capture_is": {"inverted": "HSE06, DD-r²SCAN and HISS"}, "the_hole's_capture_is": {"not inverted": "HSE06, DD-r²SCAN and HISS"}, "range_of_λ_among_the_hybrids_as_percent_of_its_mean": 12}, "atoms_in_HSE06": {"orbital_that_takes_the_carrier": "By Löwdin's projections at x = 0.5 and one k-point, which can make like atoms differ, it has 35% on O10 (mostly p) and 32% on O8 (mostly p), and 16% on the half of the atoms that is furthest from the defect.", "bonds_and_near_distances_that_change_most_Å_from_+1_to_0": ["O8–O10 2.34 → 2.73", "O8–In1 2.274 → 2.131", "O10–Hf4 2.130 → 2.044", "O11–Hf3 2.126 → 2.208", "Hf5–O10 2.129 → 2.049", "Hf4–O12 2.176 → 2.245", "Hf2–O8 2.107 → 2.038"], "columns": "atom | place at x = 0, in Å from the defect's middle | move to x = 1, in Å | moments at x = 0 and 1, in μB | Bader charges likewise", "nearest_atoms": ["Li1 | -0.68 -0.20 0.94 | -0.01 -0.01 0.00 | 0.00 0.00 | 0.88 0.88", "In1 | 0.68 0.20 -0.94 | -0.01 0.02 0.01 | 0.01 0.00 | 2.00 2.00", "O1 | -1.58 -1.67 1.58 | -0.01 -0.02 0.02 | 0.00 0.00 | -1.41 -1.41", "O2 | -1.03 0.80 2.52 | 0.00 -0.01 0.01 | 0.00 0.00 | -1.41 -1.41", "O3 | -0.59 1.65 -0.01 | -0.02 0.00 0.05 | 0.02 0.00 | -1.37 -1.37", "O4 | 2.18 1.41 -1.80 | 0.05 -0.01 0.01 | 0.01 0.00 | -1.38 -1.39", "O5 | 1.17 -1.21 0.69 | 0.00 0.00 0.01 | 0.00 0.00 | -1.41 -1.42", "O6 | -1.19 -0.83 -1.03 | -0.02 -0.01 0.06 | 0.02 0.00 | -1.36 -1.38", "O7 | 1.71 -1.37 -1.99 | 0.00 0.00 0.01 | 0.00 0.00 | -1.38 -1.39", "O8 | -0.19 0.91 -2.92 | -0.01 0.00 0.16 | 0.41 0.00 | -1.10 -1.35", "O9 | 1.78 1.33 0.95 | 0.00 0.00 0.01 | 0.00 0.00 | -1.39 -1.40", "Hf1 | -2.87 -0.22 2.38 | -0.01 0.00 0.01 | 0.00 0.00 | 2.75 2.75", "Hf2 | -1.96 -0.24 -2.93 | 0.06 0.03 0.03 | 0.00 0.00 | 2.77 2.77", "Hf3 | 1.07 2.48 -3.36 | -0.06 -0.08 -0.03 | -0.01 0.00 | 2.77 2.77", "O10 | 0.16 1.61 -5.12 | 0.12 0.16 -0.18 | 0.46 0.00 | -1.08 -1.36", "Hf4 | 1.47 0.16 -5.97 | -0.04 0.06 0.00 | 0.00 0.00 | 2.78 2.77", "O11 | 2.08 3.92 -4.55 | 0.01 0.02 0.01 | 0.00 0.00 | -1.41 -1.41", "Hf5 | -1.54 2.83 -5.50 | 0.07 -0.02 -0.02 | 0.00 0.00 | 2.77 2.77", "O12 | 2.51 -1.33 -7.17 | 0.00 -0.01 0.00 | 0.00 0.00 | -1.41 -1.41", "O13 | 0.65 0.92 -7.77 | 0.05 -0.09 -0.10 | 0.03 0.00 | -1.35 -1.36"]}, "curves_in_HSE06": {"columns": "x | Q in u½Å | the cell's energy in eV above its own minimum, of In_Hf–Li_i(+1) | of In_Hf–Li_i(0). Brackets mark a point that the curve leaves out, as one charge's electrons are changing their state there or before it, and a dash one that wasn't obtained.", "points": ["-1.54 | -4.67 | 2.638 | 8.001", "-1.18 | -3.59 | 1.432 | 5.769", "-0.82 | -2.48 | 0.628 | 3.858", "-0.45 | -1.36 | 0.174 | 2.369", "0.00 | 0.00 | 0.000 | 1.089", "0.25 | 0.76 | 0.045 | 0.602", "0.50 | 1.51 | 0.163 | 0.263", "0.75 | 2.27 | (0.298) | 0.065", "1.00 | 3.03 | (0.347) | 0.000", "1.37 | 4.14 | (0.487) | 0.135", "1.77 | 5.37 | (0.923) | 0.594", "2.19 | 6.65 | (1.692) | 1.397", "2.64 | 7.98 | – | 2.600"]}, "host_crystal": {"primitive_cell_Å": ["5.1136 0.0000 -0.0068", "0.0000 5.1816 0.0000", "-0.8647 0.0000 5.2237"], "supercell_matrix": [[-1, 2, -1], [1, 2, 1], [2, -1, -1]], "nearest_image_Å": 12.4, "means_over_directions_in_r²SCAN": {"optical_permittivity": 4.55, "static_permittivity": 17.6, "mean_longitudinal_optical_phonon_meV": 83}, "masses_of_one_band_and_valley_in_HSE06": {"electron": {"density_of_states": 1.6, "harmonic_mean": 1.3}, "hole": {"density_of_states": 3.1, "harmonic_mean": 2.7}}}, "notes_on_the_results": {"notes_with_values_in_HSE06_unless_they_name_another_method": ["In r²SCAN a carrier spread over the cell on relaxing, so there are no values.", "With no defect, this host traps two holes in HSE06 as an O–O bond, and this level is little deeper than that, if at all. "]}, "run_times": ["HSE06 relaxation and search for lower electronic states in our DFT code, 3 runs (145 atoms): 30 to 47 s each on one H100.", "HSE06 in our DFT code: both charges' relaxations, the points of both curves, and the searches for lower electronic states (145 atoms): 292 s on one H100.", "HSE06 relaxation of the perfect supercell, and band edges in the primitive cell, in our DFT code (144 atoms): 19 s on one H200.", "HSE06 electron–phonon couplings with the band edges in our DFT code (145 atoms): 120 s on one H100.", "DD-r²SCAN in our DFT code: both charges' relaxations, the points of both curves, and the searches for lower electronic states (145 atoms): 332 s on one H100.", "DD-r²SCAN relaxation of the perfect supercell, and band edges in the primitive cell, in our DFT code (144 atoms): 17 s on one H200.", "HISS in our DFT code: both charges' relaxations, the points of both curves, and the searches for lower electronic states (145 atoms): 337 s on one H100.", "HISS relaxation of the perfect supercell, and band edges in the primitive cell, in our DFT code (144 atoms): 49 s on one H200.", "r²SCAN in our DFT code: both charges' relaxations, the points of both curves, and the searches for lower electronic states (145 atoms): 1,125 s on 32 vCPUs (AMD EPYC 9755).", "r²SCAN relaxation of the perfect supercell, and band edges in the primitive cell, in our DFT code (144 atoms): 20 s on 32 vCPUs (AMD EPYC)."]}